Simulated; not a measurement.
{"reaction": "GaF3 + H2O → GaF2(OH) + HF", "what": "Exchange of F in gallium trifluoride with H2O, in the gas", "ligands": {"OH": "hydroxo"}, "about": "Each species is calculated as one uncharged molecule in vacuum, in its lowest form found, whatever its form in a real solid, liquid or vapour. Molecules are chosen to fill series, and some have never been made.", "series": ["Exchange of F in MF3 with H2O, in the gas", "Exchange of X in GaX3 with H2O, in the gas", "Exchange of F in GaF3 with a co-reactant, in the gas"], "method": {"program": "The DFT code, in Gaussian basis sets, with all electrons and scalar relativity (X2C).", "structures": "Shapes, conformers and spins were searched with the learned potential OrbMol-v2. The lowest few of each spin were then relaxed in PBE0-D3(BJ), which also gave the harmonic vibrations. That used x2c-TZVPPall on C and H, and the energies' basis on other atoms.", "energies": "Single points on those structures, each with a search for lower electronic states, in x2c-TZVPPall (quadruple zeta from K on) with added diffuse functions, and with no counterpoise correction. Open shells are unrestricted, and so is a singlet where that lowers it. Each species has the spin that is lowest in ωB97M-V, which is the main method. ωB97M(2) is a double hybrid.", "CCSD(T)": "On restricted Hartree–Fock orbitals, in x2c-TZVPPall, plus MP2's change on going to x2c-QZVPPall with added diffuse functions. Hf to Hg instead have cc-pwCVTZ-PP and cc-pwCVQZ-PP, with core potentials. The valence is correlated, with any shells just under it, and the rest is frozen. It isn't extrapolated to a complete basis.", "thermal_terms": "An ideal gas at 1 bar, of rigid rotors with PBE0-D3(BJ)'s unscaled harmonic vibrations. The entropy of modes under about 100 cm⁻¹ is damped by Grimme's formula. Only one conformer counts, so entropies and free energies of floppy molecules are rough. All the methods share these terms, and the spin–orbit shift.", "charges_and_bond_orders": "Intrinsic charges and spin populations come from the DFT code's own form of intrinsic atomic orbitals, and bond orders are Wiberg–Mayer indices in similar orbitals.", "spin_orbit_coupling": "Only degenerate radicals' first-order lowering is counted, from their PBE0 orbitals, or for a free atom from the DFT code's built-in PBE atom."}, "check_against_measurements": "This reaction counts as unchecked, as the check had too few cases like it. On 30 measured exchange enthalpies (nearly all the mean, per ligand, of replacing all of a centre's halides, methyls or hydrides with HF or water), ωB97M-V is off by a mean of 5 kJ/mol (11%), and passes the marks that were set beforehand.", "check_of_the_search": "Of 139 random reactions that were searched again, with 2.5 times the effort and other random starts, 0 of 263 species and 2 of 32 saddles came out over 4 kJ/mol lower. The largest fall in a barrier was 41 kJ/mol (13%). The reaction enthalpies moved by a mean of 0.1 kJ/mol (0.04%). That leaves out 1 whose repeat hadn't ended.", "products_less_reactants": {"enthalpy_at_298_K_kJ_per_mol": {"ωB97M-V": 14.6, "PBE0-D3(BJ)": 13.3, "r²SCAN-D4": 15.5, "ωB97M(2)": 13.6, "CCSD(T)": 10.3}, "agreement": "The 5 values agree on its sign. They span 5 kJ/mol, or 36% of ωB97M-V's.", "its_parts_kJ_per_mol": {"ωB97M-V electronic energy": 16.0, "spin–orbit shift": 0.0, "PBE0-D3(BJ) zero-point energy": -1.4, "heating to 298 K": -0.1}, "PBE0-D3(BJ)_entropy_at_298_K_J_per_mol_K": 6, "ωB97M-V_Gibbs_energy_at_1_bar_kJ_per_mol": {"298 K": 13, "500 K": 11, "700 K": 9}, "D3(BJ)_dispersion's_part_of_PBE0's_value_kJ_per_mol": -0.9}, "barrier": {"path": "One step, in the reactant's spin, in which one molecule of the co-reactant binds to the centre, and passes a hydrogen to the leaving ligand's donor atom. No other mechanism was searched, and one may be faster. Any complex of the two reactants isn't calculated here. Where a Lewis acid meets a base such as NH3 or H2O, the barrier from their complex can be higher by 100 kJ/mol or more.", "search": "It's the lowest found in 16 tries with the learned potential OrbMol-v2, refined in PBE0-D3(BJ). It was followed downhill to both sides in PBE0-D3(BJ) too.", "check_against_measurements": "This kind of step is unchecked, as the check had no such case. A check on 9 measured activation energies (of β-hydride elimination from alkyls of B, Al and Ga, and of the decay of SiH4, Si2H6 and GeH4) missed its marks, as only 5 gave a saddle in PBE0. With ωB97M-V added for such saddles, 9 of the same cases give one, and ωB97M-V is off by a mean of 10 kJ/mol (6.3%), and most on Si2H6, whose saddle lies under its products. Its changes between like molecules are 83% off, and too few are clear for a verdict.", "notes": ["The saddle lies below the separate reactants, which first bind to each other.", "In enthalpy the saddle lies below the separate products, so parting those takes more than this barrier."], "from_the_separate_reactants_to_the_saddle_without_tunnelling": {"enthalpy_at_298_K_kJ_per_mol": {"ωB97M-V": -33.5, "PBE0-D3(BJ)": -36.0, "r²SCAN-D4": -43.9, "ωB97M(2)": -31.2, "CCSD(T)": -33.4}, "agreement": "The 5 values agree on its sign. They span 13 kJ/mol, or 38% of ωB97M-V's.", "its_parts_kJ_per_mol": {"ωB97M-V electronic energy": -30.4, "spin–orbit shift": 0.0, "PBE0-D3(BJ) zero-point energy": 2.9, "heating to 298 K": -5.9}, "PBE0-D3(BJ)_entropy_at_298_K_J_per_mol_K": -137, "ωB97M-V_Gibbs_energy_at_1_bar_kJ_per_mol": {"298 K": 7, "500 K": 36, "700 K": 64}, "D3(BJ)_dispersion's_part_of_PBE0's_value_kJ_per_mol": -4.0}, "saddle_in_PBE0-D3(BJ)": {"imaginary_wavenumber_cm⁻¹": 260, "breaking": [{"bond": "O–H", "length_Å": 1.393, "order": 0.28}, {"bond": "Ga–F", "length_Å": 2.031, "order": 0.29}], "forming": [{"bond": "F–H", "length_Å": 1.045, "order": 0.48}, {"bond": "Ga–O", "length_Å": 1.847, "order": 0.62}], "moving_hydrogen's_intrinsic_charge_e": 0.46, "centre's_intrinsic_charge_e": 1.51, "atoms_Å": "Ga 0.000 0.000 0.000; F 0.591 0.662 -1.473; F 1.602 -0.650 1.065; F -1.233 -1.210 -0.001; O 0.127 1.023 1.533; H 1.167 0.102 1.644; H -0.599 0.950 2.155"}}, "rates": {"method": "Transition-state theory for this one path, with no tunnelling or recrossing, for a free precursor molecule in 100 Pa of the co-reactant. It's capped where the step or its reverse would outrun the collisions of hard spheres 5 Å across. Where the two bind by over about 90 kJ/mol, most of the precursor can be held as their complex, and reacts more slowly than this. It's the forward rate alone, in the high-pressure limit, so a small molecule at a reactor's pressure can be far slower, and a surface far faster. The rates aren't checked against measurements, and an error of 10 kJ/mol changes one 8-fold at 300 °C. The methods share their entropies, whose error can be tenfold too, and isn't in the spread.", "200 °C": {"log10_of_the_rate_per_s": {"ωB97M-V": 5.7, "PBE0-D3(BJ)": 5.8, "r²SCAN-D4": 5.6, "ωB97M(2)": 5.8, "CCSD(T)": 6.1}, "spread_across_methods_in_powers_of_ten": 0.6, "in_ωB97M-V": {"set_by": "the products' parting", "ΔH_kJ_per_mol": 16, "log10_of_the_prefactor_of_exp(−ΔH/RT)_per_s": 7.4}}, "300 °C": {"log10_of_the_rate_per_s": {"ωB97M-V": 5.9, "PBE0-D3(BJ)": 6.1, "r²SCAN-D4": 5.9, "ωB97M(2)": 5.7, "CCSD(T)": 5.9}, "spread_across_methods_in_powers_of_ten": 0.4, "in_ωB97M-V": {"set_by": "the saddle", "ΔH_kJ_per_mol": -34, "log10_of_the_prefactor_of_exp(−ΔH/RT)_per_s": 2.8}}, "400 °C": {"log10_of_the_rate_per_s": {"ωB97M-V": 5.5, "PBE0-D3(BJ)": 5.7, "r²SCAN-D4": 6.1, "ωB97M(2)": 5.3, "CCSD(T)": 5.5}, "spread_across_methods_in_powers_of_ten": 0.8, "in_ωB97M-V": {"set_by": "the saddle", "ΔH_kJ_per_mol": -33, "log10_of_the_prefactor_of_exp(−ΔH/RT)_per_s": 2.9}}}, "species": [{"species": "GaF3", "name": "gallium trifluoride", "formula": "F3Ga", "spin": "singlet", "starts_relaxed": {"by the learned potential": 16, "by DFT, until clearly higher": 3}, "in_PBE0-D3(BJ)": {"bonds_to_the_centre": [{"ligand": "F", "count": 3, "distances_Å": {"Ga–F": 1.715}, "bond_order": 0.74, "relaxed_force_constant_N_per_m": 473, "ligand's_intrinsic_charge_e": -0.54}], "angles_degrees": {"F–Ga–F": [120]}, "centre's_charge_e": {"intrinsic": 1.61, "Bader": 2.08}, "dipole_moment_D": 0.01, "highest_filled_level_eV": -11.87, "orbital_gap_eV": 9.35, "zero_point_energy_kJ_per_mol": 16.5, "entropy_at_298_K_J_per_mol_K": 292, "strongest_harmonic_infrared_bands_[cm⁻¹,km/mol]": [[185, 59], [200, 58], [757, 224]], "atoms_Å": "Ga 0.000 0.000 0.000; F 0.340 1.024 -1.333; F 1.216 -0.320 1.166; F -1.557 -0.701 0.165"}}, {"species": "H2O", "name": "water", "formula": "H2O", "smiles": "O", "spin": "singlet"}, {"species": "GaF2(OH)", "name": "difluoro(hydroxo)gallium", "formula": "HF2GaO", "spin": "singlet", "starts_relaxed": {"by the learned potential": 24, "by DFT, until clearly higher": 3}, "in_PBE0-D3(BJ)": {"bonds_to_the_centre": [{"ligand": "F", "count": 1, "distances_Å": {"Ga–F": 1.72}, "bond_order": 0.73, "relaxed_force_constant_N_per_m": 462, "ligand's_intrinsic_charge_e": -0.55}, {"ligand": "F", "count": 1, "distances_Å": {"Ga–F": 1.73}, "bond_order": 0.7, "relaxed_force_constant_N_per_m": 438, "ligand's_intrinsic_charge_e": -0.56}, {"ligand": "OH", "count": 1, "distances_Å": {"Ga–O": 1.748}, "bond_order": 0.92, "relaxed_force_constant_N_per_m": 425, "ligand's_intrinsic_charge_e": -0.4}], "angles_degrees": {"F–Ga–F": [117], "F–Ga–O": [121, 122]}, "centre's_charge_e": {"intrinsic": 1.5, "Bader": 2.01}, "dipole_moment_D": 2.06, "highest_filled_level_eV": -10.09, "orbital_gap_eV": 8.08, "zero_point_energy_kJ_per_mol": 47.0, "entropy_at_298_K_J_per_mol_K": 313, "strongest_harmonic_infrared_bands_[cm⁻¹,km/mol]": [[342, 95], [733, 103], [763, 128], [890, 78], [3901, 90]], "atoms_Å": "Ga 0.000 0.000 0.000; F 0.574 -1.557 -0.452; F 0.882 1.363 -0.595; O -1.413 0.169 1.016; H -1.637 1.083 1.200"}}, {"species": "HF", "name": "hydrogen fluoride", "formula": "HF", "smiles": "F", "spin": "singlet"}], "run_times": ["search over shapes, conformers and spins, with the learned potential OrbMol-v2, 4 runs (2 to 5 atoms): 10 to 24 s each on 4 vCPUs (AMD EPYC).", "PBE0-D3(BJ) relaxations and vibrations, in the DFT code, 4 runs (2 to 5 atoms): 4 to 113 s each on 4 vCPUs (AMD EPYC).", "single points in four functionals, with PBE0's charges and bond orders, in the DFT code, 5 runs (2 to 7 atoms): 9 to 56 s each on 4 vCPUs (AMD EPYC).", "CCSD(T) in a triple-zeta basis, and MP2 in a quadruple-zeta one, in the DFT code, 3 runs (4 to 7 atoms): 7 to 37 s each on 8 vCPUs (AMD EPYC).", "CCSD(T) in a triple-zeta basis, and MP2 in a quadruple-zeta one, in the DFT code, 2 runs (2 to 3 atoms): 3 s each on 4 vCPUs (AMD EPYC).", "search for the saddle point, with the learned potential OrbMol-v2 (7 atoms): 82 s on 4 vCPUs (AMD EPYC).", "PBE0-D3(BJ) saddle search and vibrations, in the DFT code (7 atoms): 230 s on 4 vCPUs (AMD EPYC)."]}